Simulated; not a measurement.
{"formula": "NbOI2Br", "space_group": "C2", "property": "effective masses", "method": {"name": "r²SCAN+rVV10 without spin–orbit coupling or phonons, as the bare bands' conductivity masses, averaged over each edge's carriers at 300 K", "program": "The DFT code and BoltzTraP2 26.3.1"}, "notes": ["A carrier's mass is the harmonic mean over directions.", "The distance to the next band is the least at one k-point, among the states within 0.1 eV of the edge.", "Spin–orbit coupling on its heavy atoms can change the masses markedly.", "Coordinates of k are in the reciprocal axes of the conventional cell.", "The remaining notes are on the crystal's structure and ground state.", "The gap of a halide in r²SCAN+rVV10 is typically 25 to 35% too narrow, by our tests.", "With spin–orbit coupling a gap in r²SCAN+rVV10 is usually too narrow, so it needn't be nearer the real one than the gap without."], "caution": "Some of these results are doubtful; see the notes after them.", "values": {"electron_mass_mₑ": 5.7, "electron_masses_by_direction_mₑ": {"at 5° from c": 2.8, "along b": 6.8, "at 5° from the normal to the bc plane": 35}, "electron_density_of_states_mass_mₑ": 10, "effective_density_of_conduction_states_at_300_K_per_cm3": 8.4e+20, "conduction_bottom_at": "near k = (0.61, 0.08, 0.02)", "distance_to_the_next_conduction_band_eV": 0.04, "hole_mass_mₑ": 2.0, "hole_masses_by_direction_mₑ": {"along b": 0.9, "at 12° from the normal to the ab plane": 3.1, "at 12° from a": 24}, "hole_density_of_states_mass_mₑ": 3.7, "effective_density_of_valence_states_at_300_K_per_cm3": 1.8e+20, "valence_top_at": "near k = (0.24, 0, 0.01)", "distance_to_the_next_valence_band_eV": 0.05}, "structure": {"cell": {"a": 14.355, "b": 3.895, "c": 12.164, "beta": 118.92}, "sites": [["Nb", "4c", 0.116, 0, 0.1858], ["O", "4c", 0.109, 0.536, 0.1754], ["I", "4c", 0.106, 0.0415, 0.3982], ["I", "4c", 0.1743, 0.5424, 0.7234], ["Br", "4c", 0.097, 0.0496, 0.9528]], "relaxed_in": "r²SCAN+rVV10", "starting_structure": "a calculated one, made by putting other elements into a structure from the Materials Project or the Crystallography Open Database and relaxing it with the learned potential PET-OMat"}, "ground_state": {"method": "r²SCAN+rVV10", "program": "dft", "energy_above_hull_meV_per_atom": 2, "magnetic_order": "none"}, "notes_on_the_results": {"notes": ["The conduction band comes within 0.02 eV of its bottom at a point near k = (0.24, 0, 0.01) too."], "on_the_method": {"known_error": "We have no test on bands as narrow as its electrons', whose masses depend strongly on the functional, and whose real carriers often hop as small polarons, while in our tests the holes' masses of nine semiconductors were 13% off HSE06's."}}, "run_times": {"this_property": ["r²SCAN+rVV10 single point with band energies, 5 runs (10 atoms, 36 k-points): from 15 s (bands at 64 k-points) to 32 s (bands at 320 k-points) on 16 vCPUs, summing to 2.0 min.", "r²SCAN+rVV10 single point with band energies (10 atoms, 36 k-points, bands at 2 k-points): 17 s on 4 vCPUs (Intel Xeon).", "BoltzTraP2, band interpolation and Boltzmann transport (10 atoms, 7 bands, 571 irreducible k-points): 7 s on 4 vCPUs (AMD EPYC).", "Together these used 34 vCPU-minutes."]}}